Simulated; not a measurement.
{"formula": "Li2HgGa2Br6", "space_group": "P-1", "property": "relaxed structure and formation energy", "method": {"name": "r²SCAN+rVV10", "program": "our DFT code"}, "notes": ["A learned potential took the relaxation's first steps, and DFT finished it. No distortion of lower symmetry was looked for, except any that an order of spins or orbitals brings, so the crystal may be unstable against one.", "The values with spin–orbit coupling rest on a further run, with no atom moved. All the others leave it out. In our tests on six compounds, our DFT code and VASP differed by 0.01 eV per atom on average in the coupling's effect on the formation energy.", "The hull is built from a list of measured and predicted phases of these elements, in the same method. Most of those were relaxed by a learned potential and then loosely by DFT, which in a few left the potential's cell as it was.", "A label such as Br1 counts that element's sites, in the structure's order.", "Our list of phases has no other structure of this formula, so none was compared.", "The gap of a halide in r²SCAN+rVV10 is typically 25 to 35% too narrow, by our tests."], "structure": {"cell": {"a": 6.668, "b": 6.719, "c": 8.836, "alpha": 74.7, "beta": 69.36, "gamma": 73.92}, "sites": [["Li", "2i", 0.2839, 0.1792, 0.1424], ["Hg", "1a", 0, 0, 0], ["Ga", "2i", 0.412, 0.5244, 0.6411], ["Br", "2i", 0.0279, 0.5332, 0.7342], ["Br", "2i", 0.4491, 0.7513, 0.1552], ["Br", "2i", 0.4586, 0.831, 0.6977]], "relaxed_in": "r²SCAN+rVV10", "before_relaxation": {"source": "a calculated one from the Alexandria database", "space_group": "P-1", "cell": {"a": 6.998, "b": 7.109, "c": 9.12, "alpha": 72.7, "beta": 68.19, "gamma": 70.54}, "sites": [["Li", "2i", 0.3042, 0.1858, 0.1437], ["Hg", "1a", 0, 0, 0], ["Ga", "2i", 0.4099, 0.5232, 0.6404], ["Br", "2i", 0.0319, 0.5538, 0.7257], ["Br", "2i", 0.4572, 0.7685, 0.16], ["Br", "2i", 0.4594, 0.8101, 0.6958]]}}, "values": {"formation_energy_eV_per_atom": -1.004, "energy_above_hull_meV_per_atom": 113, "cohesive_energy_eV_per_atom": 2.73, "band_gap_eV": 2.87, "gap_is_direct": false, "least_direct_gap_eV": 2.97, "density_g_per_cm3": 3.96, "volume_Å3_per_atom": 31.81, "magnetic_order": "none", "formation_energy_with_spin_orbit_eV_per_atom": -0.993, "band_gap_with_spin_orbit_eV": 2.85, "least_direct_gap_with_spin_orbit_eV": 2.95, "dimensions_of_bonding": 3, "is_polar": false, "nearest_neighbours_Å": {"Ga–Br": 2.37, "Li–Br": 2.56, "Li–Hg": 3.22}, "neighbours": {"Li": "4 Br (2 at 2.56, 1 at 2.61 and 1 at 2.77 Å) and 1 Hg at 3.22 Å [LiBr₄, with angles of 87 to 147°]", "Hg": "2 Li at 3.22 Å (180° apart)", "Ga": "3 Br (1 at 2.37, 1 at 2.39 and 1 at 2.45 Å) and 1 Ga at 2.42 Å [GaBr₃, with angles of 102, 104 and 107°]", "Br1": "1 Ga at 2.39 Å and 1 Li at 2.56 Å", "Br2": "1 Ga at 2.45 Å and 2 Li at 2.61 and 2.77 Å", "Br3": "1 Ga at 2.37 Å and 1 Li at 2.56 Å"}, "shortest_distances_of_other_pairs_Å": {"Li–Li": 3.83}, "lowest_mixture_of_other_formulas": [{"formula": "LiGaBr3", "space_group": "P2_1/m", "share_of_atoms": 0.909, "formation_energy_eV_per_atom": -1.228, "structure_is_from": "the Materials Project"}, {"formula": "Hg", "share_of_atoms": 0.091}], "energy_above_that_mixture_meV_per_atom": 113}, "notes_on_the_results": {"notes": ["Through its 4 Br, Li shares an edge with 1 Li, and corners with 4 Ga. Through its 3 Br, Ga shares corners with 4 Li. That count leaves out Hg.", "The formation energy is relative to bcc Li, solid Hg, α-Ga and solid Br₂.", "No moments survive from a start with parallel spins.", "The band gap is indirect, from the zone-boundary point k = (0.5, 0.5, 0) to a point near k = (0.33, −0.14, 0.47). The least direct gap lies at a point near k = (0.26, −0.17, 0.46). Here k is in the reciprocal axes of the conventional cell."], "on_the_method": {"known_error": "On compounds with a large volume per atom in our tests, it missed measured formation enthalpies by 0.06 eV per atom and volumes by 1.7% on average. Its competing phases and elements may have used any of our builds. Put on one zero, their energies agreed within 0.13 meV per atom in nine of ten, but about one magnetic run in fifty ended in another state."}}, "run_times": {"relaxation_and_ground_state": ["The learned potential PET-MAD, first guess at the structure, which DFT may not use (11 atoms): 13 s on 4 vCPUs (AMD EPYC).", "Our DFT code, r²SCAN+rVV10 single point (11 atoms, 36 k-points, spin-polarised): 9 s on 16 vCPUs (Intel Xeon).", "Our DFT code, r²SCAN+rVV10 single point (11 atoms, 18 k-points): 12 s on 4 vCPUs (Intel Xeon).", "Our DFT code, r²SCAN+rVV10 relaxation, 2 runs (11 atoms): 11 s (120 k-points, 2 steps) and 21 s (36 k-points, 11 steps) on 16 vCPUs (Intel Xeon).", "Our DFT code, r²SCAN+rVV10 single point with band energies, 3 runs (11 atoms, 36 k-points): from 6 s (bands at 15 k-points) to 11 s (bands at 105 k-points) on 16 vCPUs (Intel Xeon), summing to 25 s.", "Our DFT code, r²SCAN+rVV10+SOC single point with band energies (11 atoms, 18 k-points, bands at 16 k-points): 12 s on 16 vCPUs (Intel Xeon).", "Together these used 22 vCPU-minutes."]}}